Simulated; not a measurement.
{"formula": "Sr4RhTaO8", "space_group": "Cmmm", "property": "point defect", "of": {"defect": "Li on Sr's site", "site": ["Sr", "4j", 0, 0.1453, 0.5]}, "method": {"name": "HSE06 supercell at one k-point, with the atoms held where r²SCAN left them after a search in PBEsol, and corrected for its size", "program": "VASP 6.6.1, with our DFT code for the band gap and the permittivities, and pydefect 0.10.1 for the correction", "known_error": "Only two deep acceptors' levels were checked, which were 0.06 and 0.13 eV deeper than measured; it binds localised holes less deeply than our study in r²SCAN, by up to 2 eV in the widest gaps."}, "notes": ["Charges from +1 to −1 were calculated, in a supercell of 84 atoms whose images lie 11.1 Å apart. There, at one mean-value k-point, away from Γ, VASP relaxed nine defect structures with PBEsol, and then, with r²SCAN, the best at each charge that the defect held. A relaxation stops, often at its first step in the second functional, once it is predicted to gain under 4 meV more in the first or 8 meV in the second, and that gain is counted. One that runs out of steps may have up to 50 meV left. The size correction (after Kumagai and Oba) uses a static permittivity of 13 to 21 by axis. Of two sites it is on the one that is lowest at a charge of −1, by 0.20 eV in PBEsol. Its other charges were started only there, and on another site its levels may differ.", "Only the nearest neighbours are listed, so longer bonds may be left out.", "In such a compound of Rh and Ta, HSE06's gap may be too wide as well as too narrow, and the levels' depths err with it.", "The remaining notes are on the crystal's structure and ground state.", "In our tests on compounds of Rh, Ir, Pd, Pt or Au with oxygen or a halogen, the gap in r²SCAN was typically 30 to 50% narrower than HSE06's, which may itself be too wide."], "values": {"host_band_gap_eV": 3.5, "stable_charges": [0, -1], "further_charges_may_be_stable": true, "transition_levels": [{"charges": "0/-1", "above_valence_band_eV": 0.61, "below_conduction_band_eV": 2.88}]}, "structure": {"cell": {"a": 5.574, "b": 12.697, "c": 5.568}, "sites": [["Sr", "4i", 0, 0.3524, 0], ["Sr", "4j", 0, 0.1453, 0.5], ["Rh", "2a", 0, 0, 0], ["Ta", "2c", 0.5, 0, 0.5], ["O", "4i", 0, 0.1642, 0], ["O", "4j", 0, 0.34, 0.5], ["O", "8o", 0.2529, 0, 0.2539]], "relaxed_in": "r²SCAN", "starting_structure": "a guess, made by putting other elements into another crystal's structure, and relaxing or resizing it with learned potentials"}, "ground_state": {"method": "r²SCAN", "program": "our DFT code", "energy_above_hull_meV_per_atom": 0, "magnetic_order": "none"}, "notes_on_the_results": {"notes": ["VASP then ran HSE06 on two of the defect's structures and on the perfect cell, with the atoms held. Those are the states that were stable in r²SCAN or might become so, and the hybrid hasn't tested any other charge. The valence-band top is the perfect cell's highest level, moved by r²SCAN's step from its k-point to the true top, and the gap of 3.5 eV is HSE06's by our DFT code. These values leave out spin–orbit coupling, which hardly changes the ground state's gap.", "As the Fermi level rises through the gap, the defect's charge goes from 0 to −1. (0/−1) lies 0.61 eV above the valence-band top and 2.88 eV below the conduction-band bottom. No positive state was found to be stable in the gap (but no starting structure put a second hole into the first one's distortion).", "Counting from the valence-band top, the study from r²SCAN's energies, in the same gap, has (0/−1) at 0.69 eV. That study's energy at a charge of 0 isn't plain r²SCAN's, whose self-interaction tends to spread a carrier. The trapped hole's energy is taken from its orbital, as calculated in the same structure without that carrier.", "At a charge of −1, it has 4 O at 2.00 to 2.78 Å, where Sr had 9 O at 2.47 to 2.79 Å (of which 5 O are now 3.00 to 3.75 Å away), and lies 0.8 Å off the site. At a charge of 0, with one unpaired electron and 65% of the atoms' spin on one Rh, it has 4 O at 2.01 to 2.73 Å, where Sr had 9 O at 2.47 to 2.79 Å (of which 5 O are now 3.01 to 3.78 Å away), and lies 0.8 Å off the site.", "With self-interaction taken out, the study in r²SCAN traps a hole 0.69 eV from the valence-band top, at a charge of 0. Methods can differ by half an eV or more on such a carrier, even on one structure."]}, "run_times": {"this_property": ["Our DFT code, r²SCAN single point (14 atoms, 48 k-points): 13 s on 4 vCPUs (Intel Xeon).", "Our DFT code, HSE06 single point with band energies (14 atoms, 48 k-points, bands at 3 k-points): 2.2 min on 16 vCPUs (Intel Xeon).", "Our DFT code, r²SCAN single point with band energies (14 atoms, 162 k-points, bands at 4 k-points): 22 s on 4 vCPUs (Intel Xeon).", "Our DFT code, r²SCAN DFPT Γ-point phonons, permittivity and Born charges with their ground state (14 atoms, 96 k-points, further k-points of its own for the field's response): 52 s on 16 vCPUs (AMD EPYC).", "pydefect, finite-size charge corrections, 17 runs: 2 to 5 s each on 4 vCPUs (Intel Xeon), summing to 60 s.", "Its runs, timed or not, include those on the perfect crystal, and the semilocal search for the defect's structures."]}}